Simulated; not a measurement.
{"formula": "Ca3Ru", "space_group": "Pnma", "property": "plasma frequency and Fermi velocity", "method": {"name": "r²SCAN", "program": "The DFT code and BoltzTraP2 26.3.1", "known_error": "In our tests on 28 metals, its plasma frequencies missed the measured ones by 13% in the median and were mostly too high, most of all in the magnets Fe and FeSn, at 1.7 and 2.6 times the measured."}, "notes": ["BoltzTraP2 interpolated the bands from 216 irreducible k-points. The sums over the Fermi surface are at 300 K, without spin–orbit coupling. The plasma frequency is Drude's, unscreened. All electrons are taken to have one mean free path λ, which isn't calculated. Correlations that make electrons heavier are left out."], "values": {"plasma_frequency_eV": 2.05, "rms_fermi_velocity_1e5_m_per_s": 2.81, "resistivity_times_mean_free_path_1e-16_ohm_m2": 35.3, "lowest_plasma_frequency_eV": 1.61, "highest_plasma_frequency_eV": 2.33, "resistivity_times_mean_free_path_along_best_axis_1e-16_ohm_m2": 29.3, "resistivity_times_mean_free_path_along_worst_axis_1e-16_ohm_m2": 51.8}, "structure": {"cell": {"a": 7.899, "b": 9.311, "c": 6.239}, "sites": [["Ca", "4c", 0.0393, 0.25, 0.1291], ["Ca", "8d", 0.1662, 0.0671, 0.649], ["Ru", "4c", 0.3709, 0.25, 0.9492]], "relaxed_in": "r²SCAN", "starting_structure": "a calculated one from the Alexandria database"}, "ground_state": {"method": "r²SCAN", "program": "dft", "energy_above_hull_meV_per_atom": 112, "magnetic_order": "none"}, "notes_on_the_results": {"notes": ["The plasma frequency is 2.33 eV along b, 2.13 along c and 1.61 along a, with a root mean square of 2.05. On their own k-mesh, these sums have 0.58 states per eV and atom at the Fermi level.", "The resistivity times λ is 29.3 × 10⁻¹⁶ Ω m² along b, 31.7 along c and 51.8 along a, with a harmonic mean of 35.3."]}, "run_times": {"this_property": ["r²SCAN single point with band energies, 5 runs (16 atoms, 120 k-points): from 20 s (bands at 42 k-points) to 45 s (bands at 320 k-points) on 16 vCPUs (Intel Xeon), summing to 2.9 min.", "BoltzTraP2, band interpolation and Boltzmann transport, 3 runs (16 atoms, 8 bands): from 3 s (96 irreducible k-points) to 4 s (216 irreducible k-points) on 4 vCPUs (Intel Xeon), summing to 11 s.", "Together these used 47 vCPU-minutes."]}}